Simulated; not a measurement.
{"formula": "YRhGe3", "space_group": "P2/m", "property": "plasma frequency and Fermi velocity", "method": {"name": "r²SCAN", "program": "The DFT code and BoltzTraP2 26.3.1", "known_error": "In our tests on 28 metals, its plasma frequencies missed the measured ones by 13% in the median and were mostly too high, most of all in the magnets Fe and FeSn, at 1.7 and 2.6 times the measured."}, "notes": ["BoltzTraP2 interpolated the bands from 2260 irreducible k-points. The sums over the Fermi surface are at 300 K, without spin–orbit coupling. The plasma frequency is Drude's, unscreened. All electrons are taken to have one mean free path λ, which isn't calculated. Correlations that make electrons heavier are left out."], "structure": {"cell": {"a": 4.187, "b": 4.141, "c": 11.319, "beta": 100.54}, "sites": [["Y", "2m", 0.1697, 0, 0.3381], ["Rh", "2n", 0.3927, 0.5, 0.7777], ["Ge", "2m", 0.4349, 0, 0.8903], ["Ge", "2n", 0.0542, 0.5, 0.1107], ["Ge", "2n", 0.2822, 0.5, 0.5641]], "relaxed_in": "r²SCAN", "starting_structure": "a calculated one from the Alexandria database"}, "values": {"plasma_frequency_eV": 3.98, "rms_fermi_velocity_1e5_m_per_s": 5.29, "resistivity_times_mean_free_path_1e-16_ohm_m2": 17.8, "lowest_plasma_frequency_eV": 2.89, "highest_plasma_frequency_eV": 4.52, "resistivity_times_mean_free_path_along_best_axis_1e-16_ohm_m2": 15.1, "resistivity_times_mean_free_path_along_worst_axis_1e-16_ohm_m2": 27.9}, "ground_state": {"method": "r²SCAN", "program": "dft", "energy_above_hull_meV_per_atom": 59, "magnetic_order": "none"}, "notes_on_the_results": {"notes": ["The plasma frequency is 4.52 eV along b, 4.34 at 2° from a and 2.89 at 2° from the normal to the ab plane, with a root mean square of 3.98. On their own k-mesh, these sums have 0.42 states per eV and atom at the Fermi level.", "The resistivity times λ is 27.9 × 10⁻¹⁶ Ω m² at 3° from the normal to the ab plane and 15.1 across that direction, with a harmonic mean of 17.8.", "The remaining notes are on the crystal's structure and ground state.", "The crystal's structure is within 0.1 Å of space group Cmmm."]}, "run_times": {"this_property": ["r²SCAN single point with band energies, 8 runs (10 atoms, 240 k-points): from 11 s (bands at 115 k-points) to 47 s (bands at 1,130 k-points) on 16 vCPUs (Intel Xeon), summing to 3.6 min.", "BoltzTraP2, band interpolation and Boltzmann transport, 4 runs (10 atoms, 5 bands): from 3 s (318 irreducible k-points) to 22 s (2,260 irreducible k-points) on 4 vCPUs (AMD EPYC), summing to 34 s.", "Together these used 61 vCPU-minutes."]}}